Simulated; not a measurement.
{"formula": "Ca2LaAu2", "space_group": "P4/mbm", "property": "optical response and colour of a metal", "method": {"name": "r²SCAN", "program": "dft", "known_error": "In our tests on 21 metals, its reflectance near 633 nm missed the measured one by 4 percentage points in the median, but by 19 to 28 in copper, TiN and AuAl₂, and in an earlier test by 38 in VN."}, "notes": ["The spectrum is that of independent particles, without local fields or spin–orbit coupling. The free electrons' damping isn't calculated, but taken as 0.1 eV. The transitions between bands are smeared by 0.1 eV, and their lifetimes, which would smooth peaks and dips, are left out.", "A reflectance is a flat surface's at normal incidence, and the colour is that of its mirror reflection in daylight. They and ε are means over polarisations. The film is free-standing and has that mean ε, and the sunlight is AM1.5G. The sphere is far smaller than the wavelength, and a value for a range is a mean over photon energy.", "r²SCAN puts the filled d bands of Au too high, so any transitions from them begin too low, in a true metal by some tenths of an eV. r²SCAN misplaces the f levels of La, so the transitions from or to them are unreliable.", "The lowest plasmon is taken as the first energy at which ε₁ rises through zero with an ε₂ under 2, or under 5 if that zero is sharp. The strongest peak of energy loss can lie far higher."], "structure": {"cell": {"a": 7.916, "c": 4.464}, "sites": [["Ca", "4g", 0.1612, 0.6612, 0], ["La", "2b", 0, 0, 0.5], ["Au", "4h", 0.3691, 0.8691, 0.5]], "relaxed_in": "r²SCAN", "starting_structure": "a calculated one from the Alexandria database"}, "values": {"unscreened_plasma_energy_of_free_electrons_eV": 2.86, "least_unscreened_plasma_energy_over_polarisations_eV": 2.56, "polarisation_of_plasmon_and_onset": "along c", "lowest_plasmon_eV": 3.7, "interband_onset_eV": null, "width_of_clear_window_above_plasmon_eV": 0.0, "reflectance_percent": {"450 nm": 54, "550 nm": 58, "633 nm": 59, "650 nm": 59}, "permittivity_at_633_nm": {"ε1": -5.7, "ε2": 13}, "interband_ε2": {"0.5 eV": 64, "0.75 eV": 45, "1 eV": 38, "1.25 eV": 28, "1.5 eV": 18, "2 eV": 13, "3 eV": 5.2, "5 eV": 6.1}, "plasmonic_quality_−ε1/ε2_at_633_nm": 0.44, "colour_CIELAB": {"L*": 81, "a*": 1, "b*": 3, "C*": 4}, "sunlight_absorbed_by_an_opaque_piece_percent": 38, "daylight_through_a_10_nm_film_percent": 38, "width_of_hyperbolic_range_eV": 0.0, "absorption_of_a_small_sphere_in_water_um2_per_um3": {"400 to 700 nm": 35, "700 to 1350 nm": 5.8}, "mean_interband_ε2_from_800_to_2500_nm": 38}, "ground_state": {"method": "r²SCAN", "program": "dft", "energy_above_hull_meV_per_atom": 50, "magnetic_order": "none"}, "notes_on_the_results": {"notes": ["The free electrons' plasma energy is 2.86 eV (2.6 across c and 3.4 along c). The plasmon is given for light polarised along c, where the crystal conducts best. With the transitions between bands, the lowest plasmon lies at 3.70 eV, where that polarisation's ε₁ rises through zero and ε₂, with the free electrons' part, is 1.9. By axis, the lowest plasmons are: none under 8 eV (a zero at 3.99 eV is too damped) across c and 3.70 eV along c.", "Up to 8 eV, the mean ε₂ of the transitions between bands has a local peak of 6.5 at 5.2 eV. For light polarised along c, the ε₂ of the transitions between bands is already over 1 at 0.3 eV, the lowest energy that is looked at, so no onset is given. It is over 1 at the plasmon, so no clear window, in which it would stay under 1, opens there.", "At 633 nm, depending on the polarisation, it reflects 56% across c and 64% along c, a contrast of 8 points.", "Between 0.5 and 5 eV, a small sphere of it in water absorbs with its most prominent peak at 3.35 eV, where its cross-section for each volume is 75 μm² per μm³ and ε is −1.3 + 3.0i for the polarisation that absorbs most. The sphere's plasmon needs ε₁ near −3.5 and a small ε₂.", "From 5.33 eV to 6.32 eV, ε₁ is negative for one polarisation and positive for another, and that is the widest of several such stretches. But to count as hyperbolic it has to be larger in size than ε₂ in both, and no such range is 0.05 eV wide. Within that stretch it comes nearest at 5.72 eV, where ε is −2.0 + 5.3i across c and 2.3 + 5.1i along c."]}, "run_times": {"this_property": ["r²SCAN single point with independent-particle optics (10 atoms, 216 k-points, 191 bands, k·p interpolation between the k-points): 2.5 min on 4 vCPUs (AMD EPYC)."]}}